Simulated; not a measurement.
{"material": "amorphous Mg₀.₆Hf₀.₄O₀.₈₅N₀.₃₇ on SiGe", "family": "amorphous insulators on silicon, germanium and other cubic channels", "design": {"channel": "SiGe", "host": "Mg", "guest": "Hf", "share": 0.4, "nitrogen": 0.3}, "what": "one periodic stack of amorphous Mg₀.₆Hf₀.₄O₀.₈₅N₀.₃₇ and SiGe(001), with two interfaces", "formula": "Hf26Mg39Ge44N28O65Si44", "method": "A stack is periodic, with two abrupt interfaces on SiGe(001), and has no native oxide, interlayer, hydrogen or fixed charge. The insulator has just enough extra anions to take the electrons of the faces' cut bonds. The channel is an unstrained, ordered cell of eight atoms, and not a random alloy. The insulator was melted and quenched between the faces by the learned potential PET-MAD, with every mass set to 25 u, under restraints that keep the channel whole, its back bonds free of anions, the anions apart and the film unpolarised. Then r²SCAN relaxed it for up to about eight steps at one k-point, with the channel's inner planes held, and lined up the two sides by the potentials at their atoms. The insulator's edges are medians over 6 cells of the glass alone, which PET-MAD quenched and r²SCAN relaxed. They are from PBE0 with 1/ε∞ of exact exchange, in one snapshot of PET-MAD's zero-point and 300 K vibrations. The channel's edges are HSE06's at r²SCAN's lattice, with the valence edge raised as spin–orbit coupling raises r²SCAN's. The code is our DFT code, but for the channel's lattice and spin–orbit shift and the glass's ε∞, which are VASP's.", "check_against_measurements": {"summary": "This method failed its check, against internal photoemission from one group on 12 channels and photoemission from seven groups on silicon. Between channels, a change in the insulator's conduction edge over the channel's valence edge was 0.68 eV off (root mean square), where 0.5 was allowed and predicting no change gives 0.70. A change of insulator was 0.69 eV off for electrons, against 0.64, and 0.87 for holes, against 0.92. Without silica, both were about twice as far off as predicting no change. Against internal photoemission, the conduction edges of insulators other than silica lay 0.5 eV too low on silicon, on average, and 0.5 eV too high on germanium. Barriers for holes were 0.7 eV too high on average, and Al₂O₃'s and HfO₂'s on silicon 0.9 to 2.3 eV too high. Nine of the alloy channels weren't compared, SiGe among them. The channel's gap, which the barrier for electrons subtracts, is unchecked, as are the density, the permittivity and the bonds.", "properties": {}}, "caveats": ["The potential feels no long-range field, and it sets where the ions near the interface end up, and so the interface's dipole. Melting eight pairs again in r²SCAN moved their mean barriers by up to 0.7 eV, and the standard errors leave that out.", "A stack has a gap if r²SCAN gives it over 0.3 eV at its one k-point. The others are averaged in, and the mean is unsound if they are the majority.", "By our own rule, a cell is partly crystallised if its cations' strongest Bragg peak is over half a perfect crystal's. Glassy ones have 0.15 to 0.4 of it, and some lie between.", "The hybrid's gaps of these glasses can miss those of real films by about 2 eV either way. Silica's is 9.9 eV against a measured 8.9 (Afanas'ev and Stesmans, 2000)."], "this_stack": {"electron_barrier_ev": 1.682, "hole_barrier_ev": 1.759, "r2scan_gap_at_one_k_point_ev": 0.024}, "mean_of_all_stacks": {"electron_barrier_ev": 1.57, "hole_barrier_ev": 1.868, "percent_with_a_gap": 70.0}, "partly_crystallised": false, "strongest_bragg_peak_of_the_cations": 0.166, "mean_atom_of_the_channel_faces": {"bonds_to_insulator_anions": 1.875, "bonds_to_insulator_cations": 0.125, "bonds_along_the_face": 0.0, "share_with_under_four_bonds": 0.188}, "largest_force_left_ev_angstrom": 0.063, "quench_ps": 14.1, "structure_from_learned_potential": {"lattice_angstrom": [[11.106, 0.0, 0.0], [0.0, 11.106, 0.0], [0.0, 0.0, 32.307]], "sites_fractional": [["Si", 0.9949, 0.9832, 0.4324], ["Ge", 0.2011, 0.2075, 0.4313], ["Si", 0.9865, 0.4801, 0.4293], ["Ge", 0.2684, 0.7568, 0.4239], ["Si", 0.4941, 0.9571, 0.4342], ["Ge", 0.776, 0.2661, 0.4263], ["Si", 0.5879, 0.5448, 0.4517], ["Ge", 0.7743, 0.7636, 0.4282], ["Si", 0.1192, 0.3662, 0.3866], ["Ge", 0.3799, 0.1153, 0.3943], ["Si", 0.1225, 0.8765, 0.3859], ["Ge", 0.4055, 0.6094, 0.3931], ["Si", 0.6256, 0.395, 0.3935], ["Ge", 0.8879, 0.1182, 0.3849], ["Si", 0.6287, 0.8705, 0.3858], ["Ge", 0.8893, 0.6249, 0.3858], ["Si", 0.0025, 0.2486, 0.342], ["Ge", 0.2512, 0.0038, 0.3448], ["Si", 0.0076, 0.7504, 0.3429], ["Ge", 0.2542, 0.5007, 0.3475], ["Si", 0.5035, 0.253, 0.3495], ["Ge", 0.7471, 0.0025, 0.3438], ["Si", 0.5025, 0.7456, 0.3446], ["Ge", 0.7492, 0.5029, 0.3447], ["Si", 0.1223, 0.125, 0.3008], ["Ge", 0.3778, 0.375, 0.3008], ["Si", 0.1223, 0.625, 0.3008], ["Ge", 0.3778, 0.875, 0.3008], ["Si", 0.6223, 0.125, 0.3008], ["Ge", 0.8778, 0.375, 0.3008], ["Si", 0.6223, 0.625, 0.3008], ["Ge", 0.8778, 0.875, 0.3008], ["Si", 0.0027, 0.0, 0.2578], ["Ge", 0.2472, 0.25, 0.2578], ["Si", 0.0027, 0.5, 0.2578], ["Ge", 0.2472, 0.75, 0.2578], ["Si", 0.5027, 0.0, 0.2578], ["Ge", 0.7472, 0.25, 0.2578], ["Si", 0.5027, 0.5, 0.2578], ["Ge", 0.7472, 0.75, 0.2578], ["Si", 0.1223, 0.375, 0.2149], ["Ge", 0.3778, 0.125, 0.2149], ["Si", 0.1223, 0.875, 0.2149], ["Ge", 0.3778, 0.625, 0.2149], ["Si", 0.6223, 0.375, 0.2149], ["Ge", 0.8778, 0.125, 0.2149], ["Si", 0.6223, 0.875, 0.2149], ["Ge", 0.8778, 0.625, 0.2149], ["Si", 0.0027, 0.25, 0.1719], ["Ge", 0.2472, 0.0, 0.1719], ["Si", 0.0027, 0.75, 0.1719], ["Ge", 0.2472, 0.5, 0.1719], ["Si", 0.5027, 0.25, 0.1719], ["Ge", 0.7472, 0.0, 0.1719], ["Si", 0.5027, 0.75, 0.1719], ["Ge", 0.7472, 0.5, 0.1719], ["Si", 0.1223, 0.125, 0.1289], ["Ge", 0.3778, 0.375, 0.1289], ["Si", 0.1223, 0.625, 0.1289], ["Ge", 0.3778, 0.875, 0.1289], ["Si", 0.6223, 0.125, 0.1289], ["Ge", 0.8778, 0.375, 0.1289], ["Si", 0.6223, 0.625, 0.1289], ["Ge", 0.8778, 0.875, 0.1289], ["Si", 0.0061, 0.9987, 0.0844], ["Ge", 0.2428, 0.2483, 0.085], ["Si", 0.0027, 0.504, 0.0857], ["Ge", 0.2394, 0.7526, 0.0838], ["Si", 0.502, 0.0021, 0.0864], ["Ge", 0.7405, 0.2558, 0.0867], ["Si", 0.4963, 0.5106, 0.0871], ["Ge", 0.7424, 0.751, 0.0851], ["Si", 0.1152, 0.375, 0.0419], ["Ge", 0.3844, 0.1307, 0.0444], ["Si", 0.1185, 0.875, 0.0368], ["Ge", 0.373, 0.6294, 0.0423], ["Si", 0.62, 0.3934, 0.0457], ["Ge", 0.8767, 0.1334, 0.0462], ["Si", 0.6011, 0.8663, 0.0416], ["Ge", 0.878, 0.6307, 0.0432], ["Si", 0.9632, 0.2799, 0.0001], ["Ge", 0.2755, 0.9908, 0.9987], ["Si", 0.9642, 0.7713, 0.9934], ["Ge", 0.2752, 0.4696, 0.0015], ["Si", 0.4945, 0.2769, 0.0027], ["Ge", 0.7666, 0.9736, 0.0128], ["Si", 0.4608, 0.7637, 0.9914], ["Ge", 0.7468, 0.5082, 0.9988], ["Mg", 0.0828, 0.9119, 0.8313], ["O", 0.2707, 0.2949, 0.8035], ["Mg", 0.3194, 0.3915, 0.8542], ["Mg", 0.4957, 0.5063, 0.9222], ["O", 0.5292, 0.025, 0.687], ["O", 0.7446, 0.6596, 0.8003], ["O", 0.7553, 0.3841, 0.743], ["O", 0.723, 0.0463, 0.7368], ["Hf", 0.7675, 0.0022, 0.4987], ["O", 0.7687, 0.2336, 0.6741], ["O", 0.7793, 0.9619, 0.6467], ["O", 0.6395, 0.6368, 0.5726], ["N", 0.3506, 0.1667, 0.6345], ["Mg", 0.0447, 0.7236, 0.4971], ["Mg", 0.1011, 0.1508, 0.9198], ["O", 0.2202, 0.3781, 0.613], ["Hf", 0.2246, 0.1076, 0.5161], ["Mg", 0.9996, 0.719, 0.5832], ["O", 0.7585, 0.9577, 0.8101], ["Hf", 0.8185, 0.084, 0.8552], ["N", 0.8698, 0.8894, 0.983], ["O", 0.5684, 0.8643, 0.7537], ["Mg", 0.5876, 0.4731, 0.5467], ["Mg", 0.3606, 0.2821, 0.5866], ["Mg", 0.3499, 0.7858, 0.5057], ["O", 0.4689, 0.3894, 0.6946], ["Mg", 0.0198, 0.5941, 0.6602], ["O", 0.2361, 0.4542, 0.7055], ["Mg", 0.1659, 0.0568, 0.628], ["O", 0.6158, 0.1243, 0.8368], ["N", 0.9966, 0.332, 0.5361], ["Mg", 0.6561, 0.9019, 0.6961], ["N", 0.8809, 0.8887, 0.4568], ["O", 0.2023, 0.7862, 0.8932], ["Mg", 0.9171, 0.3452, 0.868], ["Mg", 0.8853, 0.3209, 0.7793], ["O", 0.0724, 0.0895, 0.7867], ["Hf", 0.8391, 0.3983, 0.6824], ["N", 0.2316, 0.814, 0.8016], ["O", 0.309, 0.7368, 0.7181], ["Hf", 0.3778, 0.2321, 0.9254], ["O", 0.7371, 0.1679, 0.9024], ["Hf", 0.1154, 0.7336, 0.7591], ["O", 0.245, 0.1972, 0.7259], ["O", 0.2238, 0.2641, 0.8889], ["O", 0.896, 0.6269, 0.5417], ["N", 0.8778, 0.6995, 0.6303], ["N", 0.5256, 0.4689, 0.4893], ["N", 0.9469, 0.4348, 0.6291], ["Mg", 0.7276, 0.2921, 0.9455], ["O", 0.2151, 0.547, 0.9583], ["Hf", 0.579, 0.766, 0.9046], ["O", 0.0709, 0.8356, 0.5456], ["O", 0.8071, 0.2522, 0.8265], ["N", 0.0902, 0.0862, 0.4603], ["Mg", 0.1437, 0.3987, 0.7571], ["O", 0.5438, 0.2154, 0.7541], ["N", 0.5198, 0.9298, 0.5909], ["O", 0.9991, 0.2295, 0.9566], ["O", 0.5669, 0.9945, 0.4781], ["Mg", 0.3682, 0.1847, 0.7678], ["Mg", 0.6684, 0.5608, 0.8442], ["Mg", 0.8872, 0.4649, 0.5131], ["O", 0.958, 0.0092, 0.7068], ["Mg", 0.9994, 0.9956, 0.5667], ["Mg", 0.9645, 0.2077, 0.4897], ["Mg", 0.2178, 0.7626, 0.6629], ["N", 0.2427, 0.5571, 0.8623], ["N", 0.5649, 0.207, 0.9635], ["Hf", 0.3811, 0.8467, 0.7649], ["Hf", 0.9221, 0.8512, 0.6641], ["N", 0.5333, 0.6769, 0.9565], ["O", 0.0674, 0.7565, 0.6961], ["O", 0.6697, 0.1001, 0.5489], ["Hf", 0.4899, 0.0351, 0.5372], ["O", 0.4697, 0.4154, 0.5866], ["Mg", 0.5394, 0.4454, 0.6402], ["Mg", 0.1353, 0.4145, 0.5065], ["N", 0.6893, 0.6588, 0.4649], ["O", 0.7487, 0.874, 0.5406], ["O", 0.4309, 0.8401, 0.8799], ["Mg", 0.8317, 0.7998, 0.8308], ["Hf", 0.0342, 0.2976, 0.5973], ["Hf", 0.5847, 0.397, 0.75], ["N", 0.7389, 0.425, 0.8928], ["Mg", 0.6008, 0.7021, 0.7713], ["Mg", 0.8628, 0.6688, 0.7542], ["N", 0.7096, 0.4921, 0.6505], ["O", 0.5373, 0.5731, 0.7367], ["O", 0.7614, 0.703, 0.8857], ["Hf", 0.1298, 0.6239, 0.9135], ["O", 0.8419, 0.362, 0.9894], ["Hf", 0.6031, 0.0354, 0.7823], ["Mg", 0.6371, 0.1576, 0.7014], ["O", 0.3677, 0.7142, 0.5638], ["Hf", 0.519, 0.7321, 0.6058], ["N", 0.3708, 0.8745, 0.9714], ["O", 0.8896, 0.3779, 0.4497], ["Hf", 0.1363, 0.193, 0.8335], ["Mg", 0.8798, 0.1104, 0.6541], ["Mg", 0.5993, 0.0668, 0.9229], ["Mg", 0.7403, 0.6616, 0.675], ["Hf", 0.0687, 0.1442, 0.7237], ["Mg", 0.8523, 0.856, 0.9203], ["Hf", 0.33, 0.7107, 0.8479], ["N", 0.9894, 0.5202, 0.8857], ["O", 0.5971, 0.4202, 0.8114], ["O", 0.7767, 0.188, 0.4749], ["N", 0.9684, 0.802, 0.7856], ["O", 0.4122, 0.0197, 0.7813], ["Mg", 0.3806, 0.3719, 0.5014], ["Mg", 0.8589, 0.9372, 0.7543], ["Hf", 0.8119, 0.5353, 0.6002], ["O", 0.7982, 0.7963, 0.7142], ["Mg", 0.0866, 0.5148, 0.8324], ["O", 0.2751, 0.9074, 0.6349], ["Mg", 0.7393, 0.7065, 0.5258], ["O", 0.6, 0.768, 0.6585], ["Mg", 0.7031, 0.9646, 0.5919], ["N", 0.3258, 0.9579, 0.5256], ["O", 0.8969, 0.5599, 0.708], ["O", 0.92, 0.9263, 0.8687], ["Hf", 0.2524, 0.2864, 0.6697], ["N", 0.2356, 0.0748, 0.952], ["N", 0.1539, 0.6593, 0.6138], ["N", 0.3858, 0.366, 0.9775], ["O", 0.9844, 0.1739, 0.8717], ["O", 0.4477, 0.7162, 0.7994], ["N", 0.2369, 0.2738, 0.4811], ["O", 0.1849, 0.031, 0.8645], ["O", 0.395, 0.1911, 0.5366], ["O", 0.1026, 0.5642, 0.7748], ["O", 0.0319, 0.5396, 0.4736], ["Mg", 0.797, 0.2319, 0.5541], ["N", 0.4124, 0.6035, 0.6413], ["Hf", 0.845, 0.5696, 0.9172], ["O", 0.7536, 0.4122, 0.5538], ["N", 0.0933, 0.198, 0.6607], ["O", 0.1408, 0.1181, 0.5698], ["Hf", 0.3841, 0.5621, 0.7007], ["O", 0.0349, 0.351, 0.8161], ["O", 0.521, 0.618, 0.8723], ["Hf", 0.6294, 0.2996, 0.8578], ["O", 0.9954, 0.3037, 0.7332], ["O", 0.2098, 0.7282, 0.4742], ["Hf", 0.3003, 0.9511, 0.9085], ["O", 0.903, 0.173, 0.599], ["O", 0.4345, 0.0743, 0.9018], ["O", 0.2705, 0.4774, 0.5355], ["Mg", 0.2282, 0.8302, 0.5772], ["Hf", 0.2876, 0.5519, 0.5917], ["O", 0.6813, 0.9156, 0.9135], ["N", 0.4702, 0.3451, 0.887], ["O", 0.399, 0.8495, 0.4481], ["N", 0.9732, 0.6984, 0.9467], ["O", 0.9078, 0.072, 0.5243], ["Hf", 0.4271, 0.0066, 0.6395], ["O", 0.025, 0.9433, 0.6241]]}, "structure_after_r2scan": {"lattice_angstrom": [[11.106, 0.0, 0.0], [0.0, 11.106, 0.0], [0.0, 0.0, 32.307]], "sites_fractional": [["Si", 0.9958, 0.983, 0.4312], ["Ge", 0.203, 0.2068, 0.4303], ["Si", 0.9896, 0.4787, 0.4279], ["Ge", 0.2697, 0.7569, 0.4232], ["Si", 0.4952, 0.9558, 0.4333], ["Ge", 0.7787, 0.2666, 0.4266], ["Si", 0.5971, 0.5431, 0.4513], ["Ge", 0.7771, 0.7657, 0.427], ["Si", 0.1213, 0.3644, 0.3855], ["Ge", 0.3808, 0.115, 0.3943], ["Si", 0.1245, 0.8762, 0.385], ["Ge", 0.401, 0.6077, 0.3914], ["Si", 0.6298, 0.3955, 0.3934], ["Ge", 0.8871, 0.1187, 0.3842], ["Si", 0.6289, 0.8694, 0.3852], ["Ge", 0.8924, 0.6262, 0.3854], ["Si", 0.0016, 0.2489, 0.3416], ["Ge", 0.253, 0.0038, 0.3445], ["Si", 0.0089, 0.7513, 0.3423], ["Ge", 0.253, 0.4997, 0.3463], ["Si", 0.503, 0.2541, 0.3496], ["Ge", 0.7465, 0.0015, 0.3433], ["Si", 0.5015, 0.7447, 0.3443], ["Ge", 0.7516, 0.5039, 0.3444], ["Si", 0.1223, 0.125, 0.3008], ["Ge", 0.3778, 0.375, 0.3008], ["Si", 0.1223, 0.625, 0.3008], ["Ge", 0.3778, 0.875, 0.3008], ["Si", 0.6223, 0.125, 0.3008], ["Ge", 0.8778, 0.375, 0.3008], ["Si", 0.6223, 0.625, 0.3008], ["Ge", 0.8778, 0.875, 0.3008], ["Si", 0.0027, 0.0, 0.2578], ["Ge", 0.2472, 0.25, 0.2578], ["Si", 0.0027, 0.5, 0.2578], ["Ge", 0.2472, 0.75, 0.2578], ["Si", 0.5027, 0.0, 0.2578], ["Ge", 0.7472, 0.25, 0.2578], ["Si", 0.5027, 0.5, 0.2578], ["Ge", 0.7472, 0.75, 0.2578], ["Si", 0.1223, 0.375, 0.2149], ["Ge", 0.3778, 0.125, 0.2149], ["Si", 0.1223, 0.875, 0.2149], ["Ge", 0.3778, 0.625, 0.2149], ["Si", 0.6223, 0.375, 0.2149], ["Ge", 0.8778, 0.125, 0.2149], ["Si", 0.6223, 0.875, 0.2149], ["Ge", 0.8778, 0.625, 0.2149], ["Si", 0.0027, 0.25, 0.1719], ["Ge", 0.2472, 0.0, 0.1719], ["Si", 0.0027, 0.75, 0.1719], ["Ge", 0.2472, 0.5, 0.1719], ["Si", 0.5027, 0.25, 0.1719], ["Ge", 0.7472, 0.0, 0.1719], ["Si", 0.5027, 0.75, 0.1719], ["Ge", 0.7472, 0.5, 0.1719], ["Si", 0.1223, 0.125, 0.1289], ["Ge", 0.3778, 0.375, 0.1289], ["Si", 0.1223, 0.625, 0.1289], ["Ge", 0.3778, 0.875, 0.1289], ["Si", 0.6223, 0.125, 0.1289], ["Ge", 0.8778, 0.375, 0.1289], ["Si", 0.6223, 0.625, 0.1289], ["Ge", 0.8778, 0.875, 0.1289], ["Si", 0.0053, 0.998, 0.0843], ["Ge", 0.2418, 0.2486, 0.0848], ["Si", 0.0034, 0.5033, 0.0858], ["Ge", 0.239, 0.7526, 0.0842], ["Si", 0.5006, 0.0022, 0.0861], ["Ge", 0.7404, 0.2551, 0.0868], ["Si", 0.4975, 0.5085, 0.0869], ["Ge", 0.7426, 0.7508, 0.085], ["Si", 0.113, 0.3738, 0.0411], ["Ge", 0.3821, 0.1304, 0.0434], ["Si", 0.1172, 0.8727, 0.0366], ["Ge", 0.3705, 0.6262, 0.0427], ["Si", 0.6195, 0.3892, 0.0452], ["Ge", 0.8752, 0.1321, 0.0458], ["Si", 0.5971, 0.8629, 0.0411], ["Ge", 0.8769, 0.6265, 0.0436], ["Si", 0.9622, 0.2754, 0.9996], ["Ge", 0.273, 0.9877, 0.9974], ["Si", 0.9635, 0.7639, 0.9931], ["Ge", 0.2731, 0.468, 0.0006], ["Si", 0.4929, 0.2762, 0.0014], ["Ge", 0.7685, 0.9655, 0.0147], ["Si", 0.4562, 0.7592, 0.9914], ["Ge", 0.748, 0.5037, 0.9986], ["Mg", 0.0891, 0.8819, 0.8401], ["O", 0.2688, 0.2883, 0.8006], ["Mg", 0.3187, 0.3833, 0.8522], ["Mg", 0.4737, 0.502, 0.9224], ["O", 0.5391, 0.0229, 0.6852], ["O", 0.7447, 0.653, 0.8], ["O", 0.7562, 0.3735, 0.7415], ["O", 0.7302, 0.0429, 0.7364], ["Hf", 0.7697, 0.0021, 0.4985], ["O", 0.7766, 0.2281, 0.6719], ["O", 0.7854, 0.958, 0.6452], ["O", 0.6448, 0.6347, 0.5708], ["N", 0.3564, 0.1604, 0.632], ["Mg", 0.0502, 0.7117, 0.4987], ["Mg", 0.1005, 0.1464, 0.9182], ["O", 0.2265, 0.3735, 0.6112], ["Hf", 0.2304, 0.1044, 0.5143], ["Mg", 0.0043, 0.7193, 0.5832], ["O", 0.7611, 0.9523, 0.8095], ["Hf", 0.8196, 0.0796, 0.8544], ["N", 0.8688, 0.8816, 0.9841], ["O", 0.5731, 0.8583, 0.752], ["Mg", 0.5944, 0.4714, 0.5457], ["Mg", 0.3665, 0.2777, 0.5853], ["Mg", 0.3514, 0.783, 0.5053], ["O", 0.4705, 0.3813, 0.6927], ["Mg", 0.0231, 0.591, 0.6602], ["O", 0.2403, 0.448, 0.7037], ["Mg", 0.1716, 0.0517, 0.6264], ["O", 0.6159, 0.1186, 0.8352], ["N", 0.0042, 0.3297, 0.5348], ["Mg", 0.663, 0.898, 0.6957], ["N", 0.8781, 0.8922, 0.4535], ["O", 0.1918, 0.7848, 0.8885], ["Mg", 0.9157, 0.3431, 0.8657], ["Mg", 0.8892, 0.3094, 0.7775], ["O", 0.0603, 0.1009, 0.7829], ["Hf", 0.8466, 0.392, 0.6824], ["N", 0.2373, 0.8063, 0.8005], ["O", 0.3163, 0.7306, 0.7162], ["Hf", 0.3766, 0.2264, 0.9242], ["O", 0.7351, 0.1601, 0.9015], ["Hf", 0.1174, 0.7303, 0.7593], ["O", 0.249, 0.1837, 0.7225], ["O", 0.2235, 0.2583, 0.8868], ["O", 0.9075, 0.628, 0.5383], ["N", 0.8824, 0.6948, 0.6294], ["N", 0.5332, 0.4646, 0.4877], ["N", 0.9523, 0.4308, 0.6285], ["Mg", 0.7249, 0.2885, 0.9437], ["O", 0.2196, 0.5494, 0.957], ["Hf", 0.5762, 0.7565, 0.9055], ["O", 0.0792, 0.8309, 0.5442], ["O", 0.8069, 0.2464, 0.8249], ["N", 0.0928, 0.086, 0.4581], ["Mg", 0.1456, 0.3954, 0.756], ["O", 0.546, 0.2095, 0.7523], ["N", 0.5226, 0.9265, 0.5895], ["O", 0.0023, 0.2211, 0.9571], ["O", 0.5695, 0.9931, 0.4766], ["Mg", 0.3699, 0.1772, 0.7659], ["Mg", 0.6649, 0.5547, 0.8441], ["Mg", 0.8954, 0.4626, 0.5131], ["O", 0.9656, 0.0042, 0.7046], ["Mg", 0.0051, 0.9914, 0.5649], ["Mg", 0.9705, 0.2045, 0.4898], ["Mg", 0.2211, 0.7591, 0.6629], ["N", 0.245, 0.5511, 0.8621], ["N", 0.5618, 0.204, 0.9622], ["Hf", 0.385, 0.8397, 0.7637], ["Hf", 0.9262, 0.8477, 0.6635], ["N", 0.5236, 0.6692, 0.9562], ["O", 0.0715, 0.7528, 0.6958], ["O", 0.6742, 0.0975, 0.5476], ["Hf", 0.4931, 0.0336, 0.5365], ["O", 0.4798, 0.406, 0.5844], ["Mg", 0.5449, 0.4371, 0.6389], ["Mg", 0.1427, 0.412, 0.5057], ["N", 0.6936, 0.66, 0.4636], ["O", 0.7548, 0.8718, 0.5395], ["O", 0.4286, 0.8321, 0.8808], ["Mg", 0.8303, 0.7944, 0.831], ["Hf", 0.0397, 0.2942, 0.5968], ["Hf", 0.5868, 0.39, 0.7492], ["N", 0.7415, 0.4182, 0.8908], ["Mg", 0.6039, 0.6955, 0.7697], ["Mg", 0.8656, 0.6643, 0.7548], ["N", 0.715, 0.4867, 0.6494], ["O", 0.5426, 0.5666, 0.7343], ["O", 0.7569, 0.6956, 0.8858], ["Hf", 0.1286, 0.6207, 0.912], ["O", 0.8429, 0.3578, 0.9868], ["Hf", 0.6064, 0.0295, 0.7807], ["Mg", 0.6459, 0.155, 0.7008], ["O", 0.3718, 0.7114, 0.5627], ["Hf", 0.5246, 0.7272, 0.605], ["N", 0.3659, 0.8691, 0.9711], ["O", 0.8892, 0.3809, 0.4476], ["Hf", 0.1334, 0.187, 0.8316], ["Mg", 0.8866, 0.1057, 0.6515], ["Mg", 0.5974, 0.0607, 0.9231], ["Mg", 0.7455, 0.6558, 0.6751], ["Hf", 0.0702, 0.1434, 0.7207], ["Mg", 0.8464, 0.8489, 0.9215], ["Hf", 0.3365, 0.7025, 0.8469], ["N", 0.99, 0.5185, 0.8839], ["O", 0.5945, 0.4142, 0.8102], ["O", 0.781, 0.19, 0.4751], ["N", 0.9713, 0.7936, 0.7873], ["O", 0.4156, 0.0129, 0.7792], ["Mg", 0.3872, 0.3686, 0.501], ["Mg", 0.8684, 0.9351, 0.7549], ["Hf", 0.8176, 0.5311, 0.6005], ["O", 0.805, 0.7932, 0.7136], ["Mg", 0.0887, 0.5107, 0.8311], ["O", 0.2802, 0.9031, 0.6348], ["Mg", 0.7476, 0.7043, 0.5253], ["O", 0.6079, 0.765, 0.6566], ["Mg", 0.7066, 0.9599, 0.5913], ["N", 0.3314, 0.9564, 0.5233], ["O", 0.8968, 0.5564, 0.7079], ["O", 0.9166, 0.9191, 0.8705], ["Hf", 0.2599, 0.2813, 0.6682], ["N", 0.2368, 0.0714, 0.9501], ["N", 0.1593, 0.6571, 0.613], ["N", 0.385, 0.3661, 0.9761], ["O", 0.9834, 0.1705, 0.8704], ["O", 0.4535, 0.7102, 0.7987], ["N", 0.2414, 0.2737, 0.4793], ["O", 0.1833, 0.0254, 0.8626], ["O", 0.398, 0.1893, 0.5343], ["O", 0.11, 0.5602, 0.7737], ["O", 0.0394, 0.5347, 0.4717], ["Mg", 0.798, 0.232, 0.5538], ["N", 0.42, 0.5957, 0.6395], ["Hf", 0.8443, 0.5622, 0.9161], ["O", 0.7607, 0.412, 0.5519], ["N", 0.0976, 0.1955, 0.6572], ["O", 0.1467, 0.1117, 0.5677], ["Hf", 0.3892, 0.5557, 0.6992], ["O", 0.0344, 0.3485, 0.8144], ["O", 0.5153, 0.611, 0.8719], ["Hf", 0.6277, 0.2926, 0.8565], ["O", 0.9969, 0.3052, 0.7294], ["O", 0.2124, 0.725, 0.4731], ["Hf", 0.3002, 0.9477, 0.9064], ["O", 0.908, 0.169, 0.5963], ["O", 0.4338, 0.0696, 0.9], ["O", 0.2779, 0.4764, 0.5341], ["Mg", 0.2319, 0.824, 0.5782], ["Hf", 0.2916, 0.5491, 0.5912], ["O", 0.674, 0.9056, 0.9174], ["N", 0.4687, 0.3393, 0.8856], ["O", 0.4003, 0.8473, 0.4461], ["N", 0.9719, 0.6917, 0.9463], ["O", 0.9155, 0.0654, 0.5215], ["Hf", 0.4331, 0.0019, 0.6391], ["O", 0.031, 0.9355, 0.622]]}, "definitions": "The barrier for holes is the channel's valence edge less the insulator's, and that for electrons is the insulator's conduction edge less the channel's. By our own rule, the glass's valence edge passes over one filled level for every 20 anions, which in oxides usually puts it 0.2 to 0.7 eV under the highest, and with nitrogen can put it further. Its conduction edge passes over up to as many empty levels that are spread over fewer than ten atoms.", "run_times": ["r²SCAN and HSE06 on the channel's crystal in our DFT code (8 atoms): 40 s on 16 vCPUs (AMD EPYC).", "melt, quench and vibrations of the glass with PET-MAD, 6 runs (122 atoms): 2,078 to 2,417 s each on 4 vCPUs (AMD EPYC).", "r²SCAN relaxation of the glass in our DFT code, 6 runs (122 atoms): 138 to 551 s each on 16 vCPUs (AMD EPYC).", "levels of the glass in our DFT code, once with HSE06 and twice with dielectric-dependent PBE0, 6 runs (122 atoms): 634 to 1,197 s each on 16 vCPUs (AMD EPYC).", "melt and quench of the insulator on the channel with PET-MAD, 10 runs (246 atoms): 871 to 1,387 s each on 16 vCPUs (AMD EPYC, Intel Xeon).", "r²SCAN relaxation of the stack in our DFT code, 10 runs (246 atoms): 248 to 1,042 s each on 16 vCPUs (AMD EPYC, Intel Xeon)."]}